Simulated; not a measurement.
{"formula": "Ba3Ge2Si2", "space_group": "C2/m", "property": "electric field gradients and quadrupole couplings", "method": {"name": "r²SCAN", "program": "dft", "known_error": "In our tests on 74 crystals, 83 quadrupole couplings of various elements lay typically 10% from the measured ones, and within 25% four times in five, though small ones can be far off."}, "notes": ["The gradients are for atoms at rest. Vzz is the tensor's principal value of largest size. A coupling is the size of eQVzz/h, for the isotope's tabulated quadrupole moment Q (Stone, IAEA, INDC(NDS)-0833, 2021). A site's number counts its element's sites in the structure's order."], "caution": "Some of these results are doubtful; see the notes after them.", "structure": {"cell": {"a": 12.149, "b": 4.467, "c": 9.234, "beta": 120.93}, "sites": [["Ba", "2a", 0, 0, 0], ["Ba", "4i", 0.169, 0, 0.631], ["Ge", "4i", 0.4849, 0, 0.7035], ["Si", "4i", 0.3058, 0, 0.0562]], "relaxed_in": "r²SCAN", "starting_structure": "a calculated one from the Alexandria database"}, "values": {"sites": {"Ba1": {"Vzz_1e21_V_per_m2": 8.33, "asymmetry": 0.31, "Vzz_axis": "at 69° to its shortest bond (to Ge)", "isotope": "137Ba", "quadrupole_coupling_size_MHz": 47.5, "highest_NQR_line_MHz": 24.1}, "Ba2": {"Vzz_1e21_V_per_m2": -7.92, "asymmetry": 0.63, "Vzz_axis": "towards a neighbouring Si", "isotope": "137Ba", "quadrupole_coupling_size_MHz": 45.2, "highest_NQR_line_MHz": 24.1}, "Ge": {"Vzz_1e21_V_per_m2": -5.9, "asymmetry": 0.67, "isotope": "73Ge", "quadrupole_coupling_size_MHz": 27.9, "highest_NQR_line_MHz": 4.48}, "Si": {"Vzz_1e21_V_per_m2": 3.78, "asymmetry": 0.2}}}, "ground_state": {"method": "r²SCAN", "program": "dft", "energy_above_hull_meV_per_atom": 58, "magnetic_order": "none"}, "notes_on_the_results": {"notes": ["At Ge and Si, a coarser mesh of k-points may change the gradient by up to a quarter, or by 0.04 × 10²¹ V/m² where it is small.", "The remaining notes are on the crystal's structure and ground state.", "Another structure of this formula, one from OQMD in space group Immm, lies 32 meV per atom below the crystal."]}, "run_times": {"this_property": ["r²SCAN single point with electric field gradients, 2 runs (7 atoms): 22 s (882 k-points) and 86 s (1,944 k-points) on 16 vCPUs (Intel Xeon)."]}}